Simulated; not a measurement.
{"material": "5 layers of InSe, stacked as AbbA BccB AbbA BccB AbbA", "series": ["5 layers of InSe: the stacking changes", "InSe in alternating (ABA) stacking: the number of layers changes"], "method": "Plane-wave PAW DFT in VASP, with static nuclei and a dipole correction, for a free-standing stack. It's relaxed in r²SCAN+rVV10 at 380 eV and 9×9 k-points, and again in each of rev-vdW-DF2, optB86b-vdW and LDA, on that method's own lattice. The lattice is the lone layer's. HSE06-D3(BJ) gives single points on the r²SCAN+rVV10 structures, at 350 eV and 6×6 k-points. Levels are generalised Kohn–Sham ones, on the mesh and the lines of symmetry, or for HSE06 on its mesh and at the main method's edges and valleys. Spin–orbit coupling is left out unless it's named, and starts with spin were tried in r²SCAN+rVV10. Each layer's type of structure is assumed, and it may never have been made in that form. The stacking is chosen, and keeps its threefold symmetry. It needn't be the lowest. The FFT grids are set by hand, so that compared runs share them, and VASP warns wherever one is under its accurate size.", "definitions": "A stacking's letters are its planes' sites from the bottom, with capitals for the anions and a space between layers. Two layers are parallel if the sites run the same way from the first plane of each to its second. The binding energy is against the layers alone on the same lattice, per area of one interface, and a spacing is between the facing planes of atoms. The potential's step is the electrostatic potential in the vacuum above less that below, and so is positive where the dipole points up. An electron's vacuum level is that much higher below than above. The polarisation is the dipole per area, which is ε₀ times the step. The moved electrons are those that cross the middle of a gap as the layers are put together.", "known_errors": ["Against measurements, r²SCAN+rVV10's mean absolute error, as a share of their mean, is 16% for the steps of BN's and four dichalcogenides' parallel stacks of 2 to 6 layers (chiefly Wang et al., arXiv:2108.07659, and Cao et al., arXiv:2407.20303; 14 values, mostly too low; 18% in changes between like cases, with 13 of 16 the right way; mark met); 0.3% for hexagonal layers' lattice constants, against their bulk crystals' (11 values, mostly too high; 2.2% in changes between like cases, with 53 of 53 the right way; mark met); 1.6% for the distances between layers' middles, against their bulk crystals' (13 values, mostly too high; 3.4% in changes between like cases, with 67 of 67 the right way; mark met). The marks are our own, and were set beforehand.", "r²SCAN+rVV10's steps are 10% off measured ones in bilayers and 20% in thicker stacks, for BN and dichalcogenides. It puts MoS₂'s above those of WS₂, MoSe₂ and WSe₂, where the one study of all four puts it lowest.", "The LDA has no long-range dispersion. Its binding energies in an early sample of bilayers differ from r²SCAN+rVV10's by 34% (144 cases, mostly below, and 50% at worst).", "Band edges and gaps weren't checked against measurements. These methods' gaps, HSE06's included, are usually under a free layer's quasiparticle gap."], "layers": [{"layer": "InSe", "structure": "of GaSe's type", "r²SCAN+rVV10": {"own_lattice_constant_A": 4.005, "strain_percent": 0.0, "size_of_its_own_step_V": 0.0}}], "each_layer_against_the_one_below": ["parallel", "parallel", "parallel", "parallel"], "lattice_constant_A": {"r²SCAN+rVV10": 4.005, "rev-vdW-DF2": 4.035, "optB86b-vdW": 4.022, "LDA": 3.951}, "binding_energy_meV_per_A2": {"r²SCAN+rVV10": 14.89, "LDA": 10.19}, "spacings_from_the_bottom_A": {"r²SCAN+rVV10": [3.123, 3.116, 3.116, 3.123], "rev-vdW-DF2": [3.011, 3.007, 3.007, 3.011], "optB86b-vdW": [3.012, 3.01, 3.01, 3.012], "LDA": [2.869, 2.872, 2.872, 2.869]}, "potential's_step_mV": {"r²SCAN+rVV10": 0.0, "rev-vdW-DF2": 0.0, "optB86b-vdW": 0.0, "LDA": 0.0, "HSE06-D3(BJ)": 0.0}, "methods_agree_on_its_sign": "too small to tell", "polarisation_pC_per_m": {"r²SCAN+rVV10": 0.0, "rev-vdW-DF2": 0.0, "optB86b-vdW": 0.0, "LDA": 0.0, "HSE06-D3(BJ)": 0.0}, "rise_of_the_mean_potential_at_the_atoms_from_each_layer_to_the_next_mV": {"r²SCAN+rVV10": [12.1, 3.8, -3.8, -12.1], "rev-vdW-DF2": [11.1, 14.4, -14.4, -11.1], "rev-vdW-DF2 with spin–orbit coupling": [11.0, 14.7, -14.7, -11.0], "optB86b-vdW": [9.9, 13.5, -13.5, -9.9], "LDA": [3.6, 21.4, -21.4, -3.6], "HSE06": [13.6, 1.4, -1.4, -13.6]}, "electrons_moved_up_across_each_gap_1e12_per_cm2": {"r²SCAN+rVV10": [0.22, -0.37, 0.37, -0.22]}, "gap_eV": {"r²SCAN+rVV10": 1.096, "rev-vdW-DF2": 0.517, "rev-vdW-DF2 with spin–orbit coupling": 0.5, "optB86b-vdW": 0.593, "LDA": 0.586, "HSE06": 1.427}, "valence_and_conduction_edges_against_the_vacuum_above_eV": {"r²SCAN+rVV10": [-5.674, -4.578], "rev-vdW-DF2": [-5.583, -5.066], "rev-vdW-DF2 with spin–orbit coupling": [-5.557, -5.057], "optB86b-vdW": [-5.556, -4.963], "LDA": [-5.487, -4.901], "HSE06": [-5.879, -4.453]}, "their_places": {"r²SCAN+rVV10": ["0.07 of the way from Γ to K, with 10%, 24%, 32%, 24% and 10% on the layers from the bottom", "Γ, with 14%, 23%, 26%, 23% and 14% on the layers from the bottom"], "rev-vdW-DF2 with spin–orbit coupling": ["0.12 of the way from Γ to K, with 12%, 23%, 30%, 23% and 12% on the layers from the bottom", "Γ, with 18%, 22%, 22%, 22% and 18% on the layers from the bottom"], "HSE06": ["0.09 of the way from Γ to M, with 10%, 24%, 33%, 24% and 10% on the layers from the bottom", "Γ, with 13%, 24%, 27%, 24% and 13% on the layers from the bottom"]}, "r²SCAN+rVV10_structure": {"cell_A": [[3.4685, -2.0026, 0.0], [3.4685, 2.0026, 0.0], [0.0, 0.0, 54.0]], "fractional_positions": {"Se": "0.0000 0.0000 0.1370; 0.0000 0.0000 0.2360; 0.3333 0.3333 0.2938; 0.3333 0.3333 0.3928; 0.0000 0.0000 0.4505; 0.0000 0.0000 0.5495; 0.3333 0.3333 0.6072; 0.3333 0.3333 0.7062; 0.0000 0.0000 0.7640; 0.0000 0.0000 0.8630", "In": "0.3333 0.3333 0.1607; 0.3333 0.3333 0.2123; 0.6667 0.6667 0.3175; 0.6667 0.6667 0.3691; 0.3333 0.3333 0.4742; 0.3333 0.3333 0.5258; 0.6667 0.6667 0.6309; 0.6667 0.6667 0.6825; 0.3333 0.3333 0.7877; 0.3333 0.3333 0.8393"}}, "run_times": ["r²SCAN+rVV10 relaxation in VASP, 3 runs (4 atoms): 139 to 314 s each on 8 vCPUs (AMD EPYC, Intel Xeon).", "r²SCAN+rVV10 relaxation in VASP (20 atoms): 2,301 s on 32 vCPUs (AMD EPYC).", "r²SCAN+rVV10 single point and bands in VASP (20 atoms): 958 s on 32 vCPUs (Intel Xeon).", "rev-vdW-DF2 relaxation in VASP, 2 runs (4 atoms): 170 to 180 s each on 8 vCPUs (AMD EPYC, Intel Xeon).", "rev-vdW-DF2 relaxation in VASP (20 atoms): 959 s on 16 vCPUs (AMD EPYC).", "rev-vdW-DF2 single point and bands in VASP (20 atoms): 403 s on 32 vCPUs (AMD EPYC).", "rev-vdW-DF2 single point and bands with spin–orbit coupling in VASP (20 atoms): 2,600 s on 32 vCPUs (AMD EPYC).", "optB86b-vdW relaxation in VASP, 2 runs (4 atoms): 99 to 178 s each on 8 vCPUs (AMD EPYC, Intel Xeon).", "optB86b-vdW relaxation in VASP (20 atoms): 1,255 s on 16 vCPUs (AMD EPYC).", "optB86b-vdW single point and bands in VASP (20 atoms): 451 s on 32 vCPUs (AMD EPYC).", "LDA relaxation in VASP, 2 runs (4 atoms): 37 to 49 s each on 8 vCPUs (AMD EPYC, Intel Xeon).", "LDA relaxation in VASP (20 atoms): 756 s on 16 vCPUs (AMD EPYC).", "LDA single point and bands in VASP (20 atoms): 425 s on 32 vCPUs (AMD EPYC).", "r²SCAN+rVV10 single points with spin in VASP (20 atoms): 2,441 s on 32 vCPUs (AMD EPYC).", "r²SCAN+rVV10 single points of the layers, together and alone, in VASP (20 atoms): 1,137 s on 32 vCPUs (AMD EPYC).", "HSE06-D3(BJ) single point in VASP (20 atoms): 4,030 s on 32 vCPUs (AMD EPYC)."]}